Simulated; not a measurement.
{"material": "amorphous SiO₂/largely crystalline HfO₂ with an oxide layer of Nd, at 3.6×10¹⁴ cations/cm²", "family": "thinner and thicker dipole layers between amorphous silica and largely crystalline hafnia", "design": {"dopant": "Nd", "codopant": null, "share": 50, "cations": 4}, "added_cations_1e14_per_cm2": {"Nd": 3.63}, "method": "Learned potentials made this structure. NEP89 quenched the two films, and PET-MAD relaxed them, and then, with every mass set to 25 u, melted the middle of the stack at 5000 K, held it at 3200 K for 4.5 ps, cooled it to 1400 K in 9 ps and then to 100 K, and relaxed it. r²SCAN in our DFT code at 500 eV (PAW, Γ point, dipole correction) then relaxed it for up to 12 steps, towards 0.12 eV/Å. Atoms tagged 0 stayed where the potentials put them, and those tagged 2 moved as one body. The undoped stacks' and crystalline oxides' values were calculated beforehand in our DFT code, with the same PAW files. A threshold shift is the vacuum step of a blank, which is the same stack with a layer of HfO₂, less this stack's. The learned potential is poor for open 4f shells, so it melted La in place of Nd, and only the DFT relaxation tells the two apart. There Nd is trivalent, with its 4f electrons held in the core, so their levels are left out of the gap. The blank's layer has as many cations as this one. What HSE06 adds to the blank is taken from a blank with eight. No cell was tested for whether bonds still join the silica to the hafnia.", "check_against_measurements": "At this dose the method failed its check. With La, Al and Y, mean shifts from the blank were 0.165 V off, where predicting no shift gives 0.166, though the three came out in the measured order. From the stack with no layer, which wasn't the check's zero, they were 0.05 V off. The measured values were interpolated or scaled from other doses, and the other elements and quantities are unchecked at this one. No measured shift was compared for Nd.", "limits": "There is no silicon channel, gate metal or fixed charge, and the layer was put at the interface by hand. The potentials have no explicit long-range electrostatics. PET-MAD's energies favour large dipoles more than r²SCAN's do, so it probably exaggerates differences between layers. The slab's free faces can set its gap. The melt's height is fixed by an assumed volume for each oxide, which the added thickness mostly repeats.", "note": "This is one small glass. Its step scatters from glass to glass by 0.6 to 1.2 V, depending on the layer, so only the mean of many is a prediction. A state's shares are as our DFT code divides it among the atoms, and another division would give other shares.", "caution": "Some of these results are doubtful; see the notes after them.", "zero_of_the_shifts": "The blank only adds HfO₂ to HfO₂, which should shift nothing, yet its vacuum step lies 0.21 ± 0.05 V from that of the stack with no layer, for an unknown cause. So the zero of these shifts is unsure by about that much, and those from the blank were mostly more negative than the measured ones.", "threshold_shift_of_all_cells_V": {"mean": -0.3, "standard_error": 0.073, "cells": 127, "mean_from_the_stack_with_no_layer": -0.086}, "r2SCAN": {"vacuum_step_hafnia_less_silica_eV": -1.876, "slab_gap_eV": 3.703, "highest_filled_state_shares": {"O": 0.95, "Si": 0.02, "Hf": 0.01, "Nd": 0.02}, "lowest_empty_state_shares": {"O": 0.44, "Si": 0.0, "Hf": 0.56, "Nd": 0.0}, "threshold_shift_V": -0.441, "largest_force_left_eV_per_angstrom": 0.777, "dopants": {"Nd": {"effective_coordination_number": 5.34, "oxygen_bond_angstrom": 2.362, "share_of_its_oxygens_on_Si": 0.5, "share_of_its_oxygens_on_Hf": 0.65}}, "Si_O_Si_bridges": 44, "oxygens_on_one_Si": 9, "O_O_bonds": 0}, "structure_from_the_learned_potentials": {"cell_angstrom": [10.5, 10.5, 28.0], "elements": "O O Si O Si O O O O O Si Si O O O O O O O Si O O Si O O O O O Si O O O O Si O Si O Si O O Si O O O Si O O O Si O Si Si Si Si Si O O O O O O O O O Si Si Si Si O Si O Si Hf O O O Hf Hf O O O O O O Hf Hf O O O O O O O O O O O O O O O Hf Hf O O Hf Hf O O Hf Hf O O O Hf O O Hf Hf Hf O Hf O O O O O Hf O O Hf Hf O Hf O O O O Hf Hf O O Hf Hf Nd O Nd O O Nd O O O Nd", "tags": "0001001101111000001110110011010100000101011001001011111111001111100000001122122121212221211112212222221121111222212211221121211222112111121211121111111111", "positions_angstrom": [[3.497, 2.172, 6.371], [4.709, 10.22, 8.698], [0.591, 2.062, 8.732], [7.421, 2.565, 9.431], [2.102, 1.363, 6.381], [1.678, 7.81, 5.273], [0.847, 2.112, 10.335], [3.026, 3.393, 11.263], [9.574, 1.588, 8.389], [8.586, 0.493, 10.62], [6.886, 4.015, 9.886], [9.285, 5.359, 11.62], [5.614, 3.988, 10.902], [1.025, 2.388, 5.715], [9.637, 4.157, 6.464], [4.038, 8.484, 5.925], [7.383, 0.137, 8.34], [5.687, 0.768, 6.531], [4.676, 8.352, 10.672], [4.177, 4.524, 11.498], [10.131, 6.156, 10.473], [10.448, 8.305, 9.006], [4.534, 1.01, 9.65], [8.111, 4.605, 10.797], [1.365, 6.654, 7.653], [8.922, 6.267, 8.084], [8.021, 7.642, 10.174], [2.276, 7.802, 9.946], [2.509, 8.99, 6.031], [8.155, 9.047, 12.416], [2.26, 10.498, 5.505], [3.084, 0.951, 10.305], [4.19, 7.248, 8.301], [8.236, 1.189, 9.208], [9.948, 6.637, 5.738], [6.011, 10.142, 7.672], [7.526, 5.428, 6.044], [3.812, 7.257, 9.871], [5.747, 3.474, 6.445], [4.927, 1.762, 13.525], [4.978, 2.168, 6.985], [8.553, 6.533, 12.534], [9.532, 5.315, 15.165], [4.911, 2.234, 8.628], [9.001, 5.64, 6.592], [6.185, 7.382, 12.378], [5.216, 6.1, 6.405], [1.629, 1.094, 7.929], [0.296, 4.838, 14.209], [0.963, 3.523, 8.092], [4.793, 8.27, 12.302], [9.378, 7.112, 9.381], [5.629, 0.781, 12.48], [2.216, 1.98, 11.24], [7.658, 7.671, 11.766], [3.869, 5.801, 10.534], [4.13, 4.898, 13.076], [10.199, 4.582, 12.661], [6.573, 4.87, 8.498], [2.074, 9.091, 7.583], [7.245, 0.86, 12.884], [5.578, 1.021, 10.888], [9.96, 0.294, 12.913], [2.082, 1.301, 12.685], [8.58, 0.131, 12.198], [6.244, 4.941, 6.891], [4.938, 7.596, 6.933], [1.471, 7.997, 8.579], [6.199, 8.6, 7.205], [1.042, 6.544, 6.054], [1.518, 5.007, 5.77], [0.704, 3.779, 6.49], [9.966, 1.185, 18.345], [6.272, 9.578, 16.351], [6.487, 6.556, 20.912], [9.987, 4.033, 20.722], [8.357, 4.294, 16.598], [8.237, 5.441, 21.204], [8.233, 9.32, 22.658], [9.374, 2.923, 17.66], [6.487, 4.032, 20.72], [8.358, 5.869, 19.122], [2.987, 6.556, 20.914], [0.973, 8.183, 18.805], [4.736, 5.442, 21.204], [1.235, 0.193, 21.19], [8.24, 6.881, 22.724], [9.85, 7.482, 17.007], [9.986, 1.313, 20.904], [3.431, 7.69, 12.904], [1.783, 5.632, 18.896], [4.285, 2.852, 18.659], [2.663, 7.313, 16.765], [4.734, 9.321, 22.662], [4.737, 6.88, 22.727], [4.757, 7.473, 15.15], [6.484, 9.284, 20.709], [4.735, 4.067, 22.673], [9.987, 6.558, 20.902], [4.734, 1.625, 22.719], [9.987, 9.287, 20.707], [6.487, 8.031, 22.295], [3.419, 6.134, 14.537], [4.871, 0.339, 19.135], [2.987, 9.282, 20.708], [9.536, 7.573, 18.931], [3.044, 4.374, 17.951], [0.908, 3.454, 14.694], [10.365, 10.431, 16.925], [1.235, 5.441, 21.203], [9.987, 8.029, 22.289], [1.237, 4.067, 22.675], [1.236, 1.625, 22.721], [3.503, 4.668, 16.012], [2.987, 8.03, 22.295], [2.986, 1.308, 20.903], [2.15, 2.648, 17.343], [4.167, 9.01, 16.25], [9.986, 2.774, 22.302], [6.486, 2.774, 22.3], [5.006, 8.146, 18.17], [2.875, 7.557, 18.763], [8.235, 4.067, 22.677], [6.709, 4.235, 17.965], [2.985, 4.032, 20.719], [6.762, 1.372, 17.661], [4.566, 5.682, 18.97], [4.735, 0.192, 21.188], [1.232, 6.88, 22.724], [6.486, 1.308, 20.906], [6.169, 2.675, 18.967], [6.466, 6.416, 18.291], [8.236, 1.625, 22.723], [3.112, 1.057, 18.191], [4.089, 0.822, 16.351], [7.267, 6.187, 16.51], [8.347, 0.192, 19.122], [1.235, 9.32, 22.661], [0.97, 8.787, 16.553], [8.236, 0.195, 21.189], [1.266, 0.782, 19.142], [2.431, 9.508, 15.143], [6.507, 9.846, 18.34], [2.986, 2.774, 22.298], [2.811, 2.376, 14.821], [7.499, 3.227, 15.328], [1.343, 9.439, 13.14], [5.102, 9.773, 12.854], [1.432, 6.015, 14.165], [6.474, 1.302, 15.369], [2.791, 9.552, 17.775], [10.494, 8.556, 14.75], [7.652, 8.18, 18.53], [8.487, 7.562, 15.101]]}, "structure_after_r2SCAN": {"cell_angstrom": [10.5, 10.5, 28.0], "elements": "O O Si O Si O O O O O Si Si O O O O O O O Si O O Si O O O O O Si O O O O Si O Si O Si O O Si O O O Si O O O Si O Si Si Si Si Si O O O O O O O O O Si Si Si Si O Si O Si Hf O O O Hf Hf O O O O O O Hf Hf O O O O O O O O O O O O O O O Hf Hf O O Hf Hf O O Hf Hf O O O Hf O O Hf Hf Hf O Hf O O O O O Hf O O Hf Hf O Hf O O O O Hf Hf O O Hf Hf Nd O Nd O O Nd O O O Nd", "tags": "0001001101111000001110110011010100000101011001001011111111001111100000001122122121212221211112212222221121111222212211221121211222112111121211121111111111", "positions_angstrom": [[3.497, 2.172, 6.371], [4.709, 10.22, 8.698], [0.591, 2.062, 8.732], [7.447, 2.561, 9.444], [2.102, 1.363, 6.381], [1.678, 7.81, 5.273], [0.886, 2.145, 10.324], [3.054, 3.575, 11.096], [9.574, 1.588, 8.389], [8.654, 0.4, 10.547], [6.928, 4.023, 9.862], [9.394, 5.317, 11.521], [5.668, 3.982, 10.865], [1.025, 2.388, 5.715], [9.637, 4.157, 6.464], [4.038, 8.484, 5.925], [7.383, 0.137, 8.34], [5.687, 0.768, 6.531], [4.731, 8.478, 10.757], [4.272, 4.613, 11.427], [10.217, 6.124, 10.378], [10.448, 8.305, 9.006], [4.58, 1.006, 9.642], [8.171, 4.613, 10.741], [1.365, 6.654, 7.653], [8.922, 6.267, 8.084], [8.076, 7.649, 10.118], [2.32, 7.895, 9.937], [2.509, 8.99, 6.031], [8.212, 8.982, 12.411], [2.26, 10.498, 5.505], [3.158, 1.016, 10.368], [4.19, 7.248, 8.301], [8.236, 1.189, 9.208], [9.948, 6.637, 5.738], [6.011, 10.142, 7.672], [7.526, 5.428, 6.044], [3.888, 7.399, 9.904], [5.747, 3.474, 6.445], [5.14, 1.918, 13.272], [4.978, 2.168, 6.985], [8.698, 6.519, 12.441], [9.993, 5.601, 14.875], [4.911, 2.234, 8.628], [9.001, 5.64, 6.592], [6.254, 7.279, 12.198], [5.216, 6.1, 6.405], [1.629, 1.094, 7.929], [0.588, 4.815, 13.948], [0.963, 3.523, 8.092], [4.914, 8.251, 12.442], [9.417, 7.1, 9.35], [5.791, 0.781, 12.367], [2.288, 2.16, 11.175], [7.72, 7.616, 11.691], [4.007, 5.93, 10.535], [4.296, 4.876, 13.025], [10.354, 4.497, 12.484], [6.573, 4.87, 8.498], [2.074, 9.091, 7.583], [7.42, 0.847, 12.783], [5.722, 0.941, 10.782], [10.141, 0.154, 12.744], [2.199, 1.586, 12.66], [8.723, 0.042, 12.109], [6.244, 4.941, 6.891], [4.938, 7.596, 6.933], [1.471, 7.997, 8.579], [6.199, 8.6, 7.205], [1.042, 6.544, 6.054], [1.518, 5.007, 5.77], [0.704, 3.779, 6.49], [10.583, 1.484, 17.841], [6.784, 9.953, 15.756], [7.105, 6.84, 20.39], [10.605, 4.316, 20.2], [8.851, 4.584, 16.237], [8.855, 5.724, 20.682], [8.85, 9.603, 22.136], [9.789, 3.231, 17.4], [7.105, 4.315, 20.198], [8.979, 6.16, 18.584], [3.604, 6.839, 20.391], [1.616, 8.426, 18.275], [5.354, 5.725, 20.682], [1.853, 0.477, 20.668], [8.858, 7.164, 22.202], [10.382, 7.865, 16.568], [10.604, 1.596, 20.382], [3.348, 7.774, 12.693], [2.321, 5.894, 18.464], [4.926, 3.048, 18.272], [3.245, 7.546, 16.178], [5.352, 9.604, 22.139], [5.354, 7.164, 22.205], [5.112, 7.868, 14.285], [7.102, 9.567, 20.186], [5.353, 4.35, 22.151], [10.605, 6.842, 20.38], [5.352, 1.908, 22.196], [10.605, 9.57, 20.184], [7.105, 8.314, 21.772], [3.625, 6.348, 14.346], [5.475, 0.511, 18.63], [3.604, 9.565, 20.185], [10.114, 7.903, 18.464], [3.574, 4.533, 17.699], [1.088, 3.479, 14.61], [10.958, 10.772, 16.374], [1.853, 5.724, 20.68], [10.605, 8.312, 21.767], [1.855, 4.351, 22.152], [1.854, 1.908, 22.198], [3.936, 4.852, 15.772], [3.604, 8.313, 21.773], [3.603, 1.591, 20.38], [2.619, 2.857, 17.098], [4.732, 9.352, 15.6], [10.604, 3.058, 21.78], [7.104, 3.057, 21.778], [5.615, 8.391, 17.511], [3.512, 7.808, 18.208], [8.853, 4.35, 22.154], [7.173, 4.577, 17.511], [3.602, 4.315, 20.197], [7.336, 1.643, 17.172], [5.1, 6.016, 18.493], [5.352, 0.475, 20.666], [1.849, 7.163, 22.202], [7.104, 1.592, 20.384], [6.83, 2.957, 18.485], [7.03, 6.745, 17.8], [8.854, 1.908, 22.2], [3.711, 1.253, 17.782], [4.6, 1.218, 15.942], [7.764, 6.524, 16.031], [8.976, 0.474, 18.589], [1.853, 9.603, 22.138], [1.541, 9.116, 16.102], [8.854, 0.478, 20.667], [1.85, 0.897, 18.651], [2.944, 9.944, 14.723], [7.106, 10.128, 17.761], [3.604, 3.057, 21.776], [3.168, 2.676, 14.569], [8.023, 3.558, 14.922], [1.808, 9.696, 12.751], [5.232, 9.829, 12.874], [1.801, 5.867, 13.792], [6.817, 1.757, 14.959], [3.445, 9.76, 17.248], [11.23, 8.569, 14.316], [8.227, 8.486, 18.05], [9.134, 7.764, 14.63]]}, "notes_on_the_results": {"known_limit": "Where our DFT code holds a lanthanide's 4f shell in the core, it uses pslibrary's PAW files with an added f projector. That projector was set by agreement with VASP, so a repeat in VASP isn't wholly independent. "}, "run_times": ["melt and quench of 2 cells with the learned potential PET-MAD, 64 runs (154 atoms): 2,499 to 5,071 s each on 4 vCPUs (AMD EPYC, Intel Xeon).", "r²SCAN relaxation in our DFT code, 127 runs (154 atoms): 107 to 627 s each on 16 vCPUs (AMD EPYC, Intel Xeon).", "HSE06 single point in our DFT code, 4 runs (154 atoms): 523 to 857 s each on 16 vCPUs (AMD EPYC, Intel Xeon)."]}